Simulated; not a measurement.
{"formula": "TiTaO4", "space_group": "I4_1md", "property": "lattice thermal conductivity", "of": {"temperature_K": 300}, "method": {"name": "the phonons' Boltzmann equation with three-phonon, four-phonon and isotope scattering but none by spins, and wave-like tunnelling between branches, on forces from r²SCAN+U", "program": "The DFT code, phono3py 4.13 and FourPhonon 1.3, with our own scripts for the force constants", "known_error": "In our test of r²SCAN near 300 K on 44 crystals that are bonded in three dimensions, it lay typically 13% above single crystals' measured values and 50% above polycrystals', and one in ten was off by a factor of 2. None of those was a metal or a magnet, or held hydrogen."}, "notes": ["The crystal is taken as perfectly ordered, and any mixing of its elements on one kind of site, as in a solid solution, would usually lower the conductivity, and greatly if their masses differ widely.", "The conductivity is a mean over directions, for the perfect lattice as it is at 0 K, whether or not that survives to this temperature.", "The force constants were fitted to the forces in 58 randomly displaced supercells, with Born charges found by perturbation theory with PBEsol+U, on the crystal as relaxed in that, with a U of 4 eV on Ti.", "The strongest bonds set the cubic forces' share, which says little of a loosely held atom.", "The carriers' medians are weighted by the heat that each mode carries, and that of the free path needn't be the product of the other two. These medians follow whichever modes still carry the heat, so more scattering can raise them.", "Branches are counted from the lowest at each wavevector.", "The phonons' mesh has 686 wavevectors, and a listed mode's share of the heat is that of all its equivalent wavevectors together. The modes nearest Γ also stand for the longer waves that the mesh misses, so their shares, and those of the lowest frequencies, depend on the mesh.", "Tunnelling between branches is in the conductivity, and is left out of the shares of the heat and of the medians.", "The grains' walls are taken to scatter every phonon. The values by axis within one grain have the bulk crystal's tunnelling.", "An element's sites are numbered in the order in which the structure lists them.", "The heat capacity and the diffusivity too are the vibrations' alone.", "Wavevectors q are in the reciprocal axes of the conventional cell.", "The values leave out spin–orbit coupling.", "The remaining notes are on the crystal's structure and ground state.", "r²SCAN+U can choose the wrong magnetic order, or give one to a crystal that really has none.", "A U can give moments to a compound with one d electron that really has none, as it does the metal SrVO₃, and VO₂, whose ions really pair."], "structure": {"cell": {"a": 6.654, "c": 6.193}, "sites": [["Ti", "4a", 0, 0, 0], ["Ta", "4a", 0, 0, 0.4888], ["O", "8b", 0, 0.198, 0.7374], ["O", "8b", 0, 0.2017, 0.2633]], "relaxed_in": "r²SCAN+U (U = 1.4 eV on Ti)", "starting_structure": "a calculated one from the Materials Project"}, "values": {"conductivity_W_per_m_K": 9.8, "conductivity_by_axis_W_per_m_K": {"a": 10, "b": 10, "c": 9.1}, "isotopically_pure_conductivity_W_per_m_K": 9.8, "conductivity_in_100_nm_grains_W_per_m_K": 6.0, "conductivity_by_axis_within_one_100_nm_grain_W_per_m_K": {"a": 6.2, "b": 6.2, "c": 5.6}, "frequency_below_which_heat_is_carried_in_100_nm_grains_cm-1": {"50%": 97, "90%": 277}, "percent_of_heat_by_the_lowest_three_branches_in_100_nm_grains": 58, "lattice_thermal_diffusivity_mm2_per_s": 3.6, "isochoric_heat_capacity_MJ_per_m3_K": 2.75, "heat_carriers": {"median_free_path_nm": 54, "median_speed_km_per_s": 3.0, "median_lifetime_ps": 14, "percent_of_heat_capacity_that_carries_half_the_heat": 0.67}, "frequency_below_which_heat_is_carried_cm-1": {"50%": 68, "90%": 217}, "percent_of_heat_by_frequency_cm-1": {"0 to 50": 28, "50 to 100": 40, "100 to 150": 14, "150 to 200": 7, "200 to 250": 4, "250 to 300": 3, "over 300": 5}, "percent_of_heat_by_branch": {"1": 30, "2": 23, "3": 21, "4": 4, "5": 5, "6": 3, "7 to 36": 15}, "modes_that_carry_the_most_heat": [{"branch": 1, "at": "q = (1/7, 0, 0)", "equivalent_wavevectors": 4, "frequency_cm-1": 17, "speed_km_per_s": 2.3, "lifetime_ps": 360, "percent_of_heat": 6.4}, {"branch": 2, "at": "q = (1/7, 0, 0)", "equivalent_wavevectors": 4, "frequency_cm-1": 26, "speed_km_per_s": 3.5, "lifetime_ps": 130, "percent_of_heat": 5.4}, {"branch": 3, "at": "q = (1/7, 0, 1/7)", "equivalent_wavevectors": 8, "frequency_cm-1": 74, "speed_km_per_s": 6.3, "lifetime_ps": 17, "percent_of_heat": 4.0}, {"branch": 3, "at": "q = (1/7, 0, 0)", "equivalent_wavevectors": 4, "frequency_cm-1": 57, "speed_km_per_s": 7.6, "lifetime_ps": 18, "percent_of_heat": 3.5}, {"branch": 1, "at": "q = (1/7, 0, 1/7)", "equivalent_wavevectors": 8, "frequency_cm-1": 32, "speed_km_per_s": 2.8, "lifetime_ps": 71, "percent_of_heat": 3.5}, {"branch": 3, "at": "q = (0, 0, 1/7)", "equivalent_wavevectors": 2, "frequency_cm-1": 53, "speed_km_per_s": 6.7, "lifetime_ps": 40, "percent_of_heat": 3.4}, {"branch": 2, "at": "q = (1/7, 0, 1/7)", "equivalent_wavevectors": 8, "frequency_cm-1": 43, "speed_km_per_s": 3.8, "lifetime_ps": 32, "percent_of_heat": 2.8}, {"branch": 2, "at": "q = (2/7, 1/7, 0)", "equivalent_wavevectors": 8, "frequency_cm-1": 64, "speed_km_per_s": 6.1, "lifetime_ps": 14, "percent_of_heat": 2.4}], "heat_capacity_weighted_anharmonic_linewidth_percent_of_frequency": 1.9, "cubic_forces_at_classical_thermal_displacements_percent_of_harmonic": 15, "four_phonon_percent_of_heat_carrying_phonons_scattering": 7, "tunnelling_percent_of_conductivity": 5}, "ground_state": {"method": "r²SCAN+U", "program": "dft", "energy_above_hull_meV_per_atom": 0, "magnetic_order": "antiferromagnetic"}, "notes_on_the_results": {"notes": ["The forces are those of the antiferromagnetic state that was calculated, at 0 K. Its spins or orbitals then have less symmetry than the crystal, so the fit averages the force constants over their domains, and misses the harmonic forces by 2.4%. Heat that the spins carry is left out, and so is their scattering of phonons. That scattering would lower the lattice's part, above all where the spins are disordered. In our test at 300 K, MnF₂, MnO and MnTe, and NiO and Fe₂O₃ with a U, came out at 0.7 to 1.4 times their measured conductivities, but Cr₂O₃ at 3.4 times.", "The conductivity would be 8% higher without four-phonon scattering, and 1% higher in the relaxation-time approximation.", "Our own correction for the longest sound waves, which phono3py's mesh samples poorly, gives 15% of the conductivity.", "Tunnelling isn't calculated again for the mean values without four-phonon scattering, with one isotope of each element and in grains, but is held at 0.53 W/(m K).", "By the fitted force constants, the lowest optical mode at Γ is 111 cm⁻¹, moving the atoms mostly perpendicular to c, with 44% of its kinetic energy on Ta, 29% on Ti and 27% on O (21% on O2); and the lowest mode of the waves that double the cell, at q = (1/2, 0, 1/2), is 57 cm⁻¹, moving the atoms mostly perpendicular to c, with 90% of its kinetic energy on Ta.", "A separate calculation of its harmonic spectrum, by frozen waves, found no imaginary mode at its own wavevectors."]}, "run_times": {"this_property": ["Drawing of randomly displaced supercells: 3 s on 4 vCPUs (AMD EPYC).", "r²SCAN+U single point, 62 runs (spin-polarised): from 33 s (72 atoms, 2×2×2 k-mesh) to 3.3 min (120 atoms, 12 k-points) on 16 vCPUs, summing to 98 min.", "PBEsol+U single point, 4 runs (24 atoms, spin-polarised): from 10 s (18 k-points, light settings) to 15 s (32 k-points) on 4 vCPUs (AMD EPYC), summing to 47 s.", "PBEsol+U single point (24 atoms, 128 k-points, spin-polarised): 20 s on 16 vCPUs (AMD EPYC).", "PBEsol+U search for the lowest filling of the orbitals, 2 runs (24 atoms, 16 k-points, spin-polarised, light settings): 6 to 54 s each on 4 vCPUs (AMD EPYC).", "PBEsol+U relaxation (24 atoms, 32 k-points, spin-polarised, 5 steps): 19 s on 16 vCPUs (AMD EPYC).", "PBEsol+U single point with band energies, 2 runs (24 atoms, 128 k-points, spin-polarised): 33 s (bands at 46 k-points) and 42 s (bands at 88 k-points) on 16 vCPUs (AMD EPYC).", "PBEsol+U DFPT permittivity and Born charges with their ground state (24 atoms, 63 k-points, 256-point k-mesh for the field's response in a reduced basis, spin-polarised): 6.7 min on 32 vCPUs (AMD EPYC).", "phono3py and FourPhonon, phonon Boltzmann transport with three-phonon scattering and randomly sampled four-phonon processes, after a fit of force constants to given forces (12 atoms, 686 three-phonon q-points): 3.4 min on 16 vCPUs (Intel Xeon).", "Together these used 31 vCPU-hours."]}}